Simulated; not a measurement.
{"what": "The passage of one Al atom through monolayer 1H-MoTe₂ with no defect.", "series": ["Metals through monolayer 1H-MoTe₂ with no defect (the metal changes)", "Al through openings in monolayer 1H-MoTe₂ (the opening changes)", "Al through sheets with no defect (the sheet changes)"], "method": "Plane-wave PAW DFT in our DFT code, with a smooth cutoff about 450 eV, Gaussian smearing of 0.01 eV, a dipole correction and a search for lower electronic states at each minimum and top. Structures, and every value that names no other method, are from r²SCAN+rVV10 on Γ alone, at its own lattice constant. The values of HSE06+rVV10, rev-vdW-DF2, RPBE are single points at those structures, and not their own minima or saddles. HSE06's rVV10 has our DFT code's own fitted damping. RPBE has no dispersion. Each value under energies includes the change that r²SCAN+rVV10 gave on a Γ-centred 3×3 k-mesh. The periodic cell is neutral, with one guest, and the sheet free-standing, with no substrate, metal film or field. Energies are static, with no zero-point or thermal terms, and with collinear spin and no spin–orbit coupling.", "search": "The learned potential PET-MAD-S 1.6 proposed the structures: it dropped the atom on up to ten spots of each face (or of one, where they're alike) and put it at 16 random places in the sheet, all within 2.6 Å of the cell's middle, and relaxed 7 ways through, of which 2 had their minima relaxed in DFT. The minima and tops given here were then relaxed in r²SCAN+rVV10, with every atom free and the cell fixed, the tops by a climbing elastic band. The atom was also dropped on any of the usual sites that those lacked in r²SCAN+rVV10 itself. The path is the lowest over all those hops, which may be joined through copies by symmetry. Hops that looked far lower than the highest weren't climbed. No search was made for a path on which one of the sheet's atoms goes on in the guest's place, so a lower route may exist. The landings and the path were chosen on the coarser k-mesh. In choosing the deepest minimum, one more within 0.15 eV of the lowest was also compared on the finer one.", "lab_check": "The barriers are unchecked, as we found no measured one for a metal's passage through a known opening. Against related measurements, mostly on supported sheets or bulk crystals, r²SCAN+rVV10 missed two of our marks. Taking a top under the free atom's energy plus 0.3 eV as passable, it gave 4 of 5 reported outcomes (3 of them inferred with DFT's help), but not the only one that was blocked, Au at bilayer silica. For K on graphene it gave a binding 46% (0.46 eV) stronger, and a height just over 7% lower, than those on graphite, against marks of 25% and 7%. It met our marks on 6 bond lengths in graphene's holes (1.2% off on average; 4 are EXAFS fits of N-doped carbon powders) and on adatoms' sites and magnetism (5 of 6 right, but not Co's site).", "known_errors": "The search can miss a lower path or minimum. A second one, with other random starts and twice the effort, moved 5 of 58 random cases' barriers by over 0.1 eV: one down by 0.4 eV (53%), and four up by 8 to 14%. Another learned potential led DFT to a barrier over 0.1 eV lower in 2 of 27 (by 4 to 5%), and to such a deeper minimum in 1 of 28 (by 7% of its binding). Cells about twice as large moved 10 barriers by 0.05 eV on average (1.5% of their mean, but 45% of the smallest), and their binding energies by up to 7%, though the cases that depend most on the k-mesh weren't among them. In 4 cases VASP, on the same structures, differed by up to 0.02 eV in the barrier (at most 8%) and up to 0.13 eV in the binding energy (29% of that one).", "definitions": "A minimum counts if the guest has pulled none of the sheet's atoms from its place, or else only where no other was found. A landing is the lowest such one that an atom dropped from that side relaxed into, which can lie within the sheet, or at which the proposed paths stopped at over 2.3 Å from the middle on that side, if the way from there has the same top. A barrier is the path's top over that landing, so it leaves out the energy to get away again afterwards. The binding energy is the free atom's and the empty sheet's, less that of the deepest minimum that counts, which needn't lie on the path. A height is over the sheet's middle plane, as that lies about the atom. The solid metal is fcc Al.", "empty_sheet": {"cell": "Mo21Te42", "unstrained_lattice_constant_A": 3.54, "faces_are_alike": true, "widest_straight_channel_radius_to_the_nuclei_A": 2.04, "cell_moment_muB": {"r²SCAN+rVV10": 0.0, "HSE06+rVV10": 0.0, "rev-vdW-DF2": 0.0, "RPBE": 0.0}, "highest_filled_and_lowest_empty_level_from_the_upper_vacuum_eV": {"r²SCAN+rVV10": [-5.07, -3.9], "HSE06+rVV10": [-5.31, -3.77]}}, "free_atom_moment_muB": {"r²SCAN+rVV10": 1.0, "HSE06+rVV10": 1.0, "rev-vdW-DF2": 1.0, "RPBE": 1.0}, "outcome": "A trap lies on the path, out of which the atom has to climb about 2.1 eV in r²SCAN+rVV10, more than the barrier from above. In its deepest minimum the guest has taken the site of one Mo, which it has pushed 1.8 Å away. That minimum still counts, as that atom keeps at least half of its bonds.", "energies": {"barrier_from_above_eV": {"r²SCAN+rVV10": 1.46, "HSE06+rVV10": 1.64, "rev-vdW-DF2": 1.6, "RPBE": 1.54}, "binding_energy_eV": {"r²SCAN+rVV10": 2.01, "HSE06+rVV10": 2.56, "rev-vdW-DF2": 1.57, "RPBE": 1.15}, "top_over_the_free_atom_eV": {"r²SCAN+rVV10": -0.01, "HSE06+rVV10": -0.11, "rev-vdW-DF2": 0.27, "RPBE": 0.6}, "top_over_the_deepest_minimum_eV": {"r²SCAN+rVV10": 2.0, "HSE06+rVV10": 2.46, "rev-vdW-DF2": 1.84, "RPBE": 1.75}, "deepest_minimum_over_the_solid_metal_eV": {"r²SCAN+rVV10": 1.72}, "top_over_the_solid_metal_eV": {"r²SCAN+rVV10": 3.72}}, "agreement": {"barrier_from_above": "The 4 functionals span 0.18 eV (12% of r²SCAN+rVV10's value), and agree on the sign.", "binding_energy": "The 4 functionals span 1.41 eV (70% of r²SCAN+rVV10's value), and agree on the sign.", "top_over_the_free_atom": "The 4 functionals span 0.71 eV, and differ in sign."}, "landing_from_above": {"height_A": 3.65, "nearest_neighbours_A": {"Te": [2.84, 2.88, 2.88]}, "guest_hirshfeld_moment_muB": 0.0, "guest_bader_charge_e": 0.77, "largest_move_of_a_sheet_atom_A": 0.18, "cell_moment_muB": {"r²SCAN+rVV10": 1.0, "HSE06+rVV10": 1.0, "rev-vdW-DF2": 1.0, "RPBE": 1.0}, "highest_filled_and_lowest_empty_level_from_the_upper_vacuum_eV": {"r²SCAN+rVV10": [-4.2, -3.81], "HSE06+rVV10": [-4.61, -3.69]}}, "deepest_minimum": {"height_A": 0.0, "nearest_neighbours_A": {"Mo": [2.53, 2.74], "Te": [2.6, 2.6]}, "guest_hirshfeld_moment_muB": 0.0, "guest_bader_charge_e": 1.81, "sheet_bonds_opened": ["Mo–Te from 2.72 to 4.46 Å", "Mo–Te from 2.72 to 4.46 Å"], "sheet_bonds_made": ["Mo–Mo from 3.54 to 2.58 Å", "Mo–Te from 4.46 to 2.81 Å", "Mo–Te from 4.46 to 2.81 Å", "Mo–Mo from 3.54 to 2.60 Å"], "largest_move_of_a_sheet_atom_A": 1.75, "cell_moment_muB": {"r²SCAN+rVV10": 1.0, "HSE06+rVV10": 1.0, "rev-vdW-DF2": 1.0, "RPBE": 1.0}, "highest_filled_and_lowest_empty_level_from_the_upper_vacuum_eV": {"r²SCAN+rVV10": [-4.74, -4.33], "HSE06+rVV10": [-5.01, -4.14]}}, "top_of_the_path": {"height_A": 2.23, "nearest_neighbours_A": {"Te": [2.46, 2.6, 2.6], "Mo": [2.55]}, "guest_hirshfeld_moment_muB": 0.3, "guest_bader_charge_e": 1.66, "sheet_bonds_opened": ["Mo–Te from 2.72 to 4.14 Å"], "largest_move_of_a_sheet_atom_A": 1.09, "cell_moment_muB": {"r²SCAN+rVV10": 1.0, "HSE06+rVV10": 1.0, "rev-vdW-DF2": 1.0, "RPBE": 1.0}, "highest_filled_and_lowest_empty_level_from_the_upper_vacuum_eV": {"r²SCAN+rVV10": [-4.36, -3.97], "HSE06+rVV10": [-4.55, -3.9]}, "energy_of_bending_the_sheet_alone_eV": 2.97}, "path": {"about": "From above to below, in r²SCAN+rVV10, without the finer mesh. Energies count from the landing from above, and the images' include the smearing's entropy.", "steps": [{"minimum_eV": 0.0, "height_A": 3.65, "nearest_neighbours_A": {"Te": [2.84, 2.88, 2.88]}}, {"hop": "climbed", "top_eV": 1.48, "images_height_A": [3.69, 2.97, 2.23, 1.04, 0.99, 1.65, 1.94], "images_eV": [0.02, 1.06, 1.48, 0.92, 0.71, 0.16, -0.04], "images_cell_moment_muB": [1.0, 1.0, 1.0, 1.0, 1.0, 1.0, 1.0]}, {"minimum_eV": -0.04, "height_A": 1.94, "nearest_neighbours_A": {"Te": [2.42], "Mo": [2.74, 2.75, 2.78]}}, {"hop": "climbed", "top_eV": 0.85, "images_height_A": [1.94, 1.79, 1.04, 0.99, 0.82, 0.55, 0.32, 0.0], "images_eV": [-0.04, 0.14, 0.26, 0.85, 0.54, 0.52, -0.27, -0.59], "images_cell_moment_muB": [1.0, 1.0, 1.0, 1.0, 1.0, 1.0, 1.0, 1.0]}, {"minimum_eV": -0.59, "height_A": 0.0, "nearest_neighbours_A": {"Mo": [2.53, 2.74], "Te": [2.6, 2.6]}}, {"hop": "climbed", "top_eV": 0.85, "images_height_A": [0.0, -0.0, -0.16, -0.18, -0.52, -0.99, -1.65, -1.94], "images_eV": [-0.59, -0.61, -0.46, -0.25, 0.51, 0.85, 0.16, -0.04], "images_cell_moment_muB": [1.0, 1.0, 1.0, 1.0, 1.0, 1.0, 1.0, 1.0]}, {"minimum_eV": -0.04, "height_A": -1.94, "nearest_neighbours_A": {"Te": [2.42], "Mo": [2.74, 2.75, 2.78]}}, {"hop": "a copy of another by symmetry", "top_eV": 1.48, "images_height_A": [-1.94, -1.65, -0.99, -1.04, -2.23, -2.97, -3.69], "images_eV": [-0.04, 0.16, 0.71, 0.92, 1.48, 1.06, 0.02], "images_cell_moment_muB": [1.0, 1.0, 1.0, 1.0, 1.0, 1.0, 1.0]}, {"minimum_eV": 0.0, "height_A": -3.65, "nearest_neighbours_A": {"Te": [2.84, 2.88, 2.88]}}], "higher_paths_tops_eV": [1.87]}, "structures": {"about": "Cartesian positions in Å, from r²SCAN+rVV10, of the guest and of 24 of the sheet's atoms about its way.", "cell": [[15.928, 3.065, 0.0], [-10.619, 12.261, 0.0], [0.0, 0.0, 18.0]], "empty": ["Mo 0.00 2.04 0.00", "Te 1.77 1.02 1.80", "Te 1.77 1.02 -1.80", "Te 0.00 4.09 1.80", "Te 0.00 4.09 -1.80", "Mo 3.54 2.04 0.00", "Mo -3.54 -4.09 0.00", "Te -1.77 -5.11 1.80", "Te -1.77 -5.11 -1.80", "Mo -5.31 -1.02 0.00", "Te -3.54 -2.04 1.80", "Te -3.54 -2.04 -1.80", "Te -5.31 1.02 1.80", "Te -5.31 1.02 -1.80", "Mo 0.00 -4.09 0.00", "Mo -1.77 -1.02 0.00", "Te 0.00 -2.04 1.80", "Te 0.00 -2.04 -1.80", "Mo -3.54 2.04 0.00", "Te -1.77 1.02 1.80", "Te -1.77 1.02 -1.80", "Mo 1.77 -1.02 0.00", "Te 3.54 -2.04 1.80", "Te 3.54 -2.04 -1.80"], "landing_from_above": ["Al 0.01 -3.97 3.70", "Mo 0.00 2.10 0.00", "Te 1.78 1.04 1.78", "Te 1.77 1.01 -1.79", "Te 0.00 4.11 1.80", "Te 0.00 4.10 -1.82", "Mo 3.55 2.04 -0.01", "Mo -3.56 -4.05 0.01", "Te -1.83 -5.13 1.82", "Te -1.75 -5.08 -1.74", "Mo -5.33 -1.05 -0.01", "Te -3.62 -2.05 1.86", "Te -3.60 -2.06 -1.84", "Te -5.32 1.01 1.78", "Te -5.32 1.01 -1.80", "Mo 0.00 -4.09 0.09", "Mo -1.95 -1.04 0.01", "Te 0.00 -1.91 1.74", "Te 0.00 -2.01 -1.69", "Mo -3.56 2.05 -0.01", "Te -1.79 1.04 1.78", "Te -1.77 1.01 -1.78", "Mo 1.94 -1.04 0.01", "Te 3.62 -2.05 1.86", "Te 3.59 -2.07 -1.84"], "deepest_minimum": ["Al -0.84 -0.74 0.00", "Mo 0.14 2.08 0.00", "Te 1.83 1.03 1.83", "Te 1.83 1.03 -1.83", "Te 0.03 4.14 1.78", "Te 0.03 4.14 -1.78", "Mo 3.55 2.04 0.00", "Mo -3.62 -4.26 0.00", "Te -1.73 -5.12 1.77", "Te -1.73 -5.12 -1.77", "Mo -5.61 -1.31 0.00", "Te -3.61 -2.18 1.76", "Te -3.62 -2.18 -1.76", "Te -5.22 0.95 1.72", "Te -5.22 0.95 -1.72", "Mo 0.16 -4.20 0.00", "Mo -3.29 -0.16 0.00", "Te 0.19 -2.20 1.90", "Te 0.19 -2.20 -1.90", "Mo -3.47 2.43 0.00", "Te -1.75 1.20 1.82", "Te -1.75 1.20 -1.82", "Mo 1.89 -0.99 0.00", "Te 3.59 -2.05 1.81", "Te 3.59 -2.05 -1.81"], "top_of_the_path": ["Al -1.38 -1.26 2.38", "Mo -0.02 2.04 0.04", "Te 1.77 1.07 1.88", "Te 1.73 0.92 -1.69", "Te -0.01 4.14 1.77", "Te 0.01 4.06 -1.79", "Mo 3.50 2.05 0.01", "Mo -3.54 -4.07 0.03", "Te -1.80 -5.13 1.88", "Te -1.69 -5.03 -1.69", "Mo -5.38 -1.01 -0.09", "Te -3.79 -2.08 1.87", "Te -3.61 -2.07 -1.86", "Te -5.36 1.04 1.71", "Te -5.33 1.03 -1.89", "Mo 0.09 -4.16 0.22", "Mo -2.13 -0.83 -0.02", "Te 0.75 -2.47 2.46", "Te -0.09 -1.99 -1.40", "Mo -3.59 2.09 -0.09", "Te -1.87 1.24 1.87", "Te -1.79 1.09 -1.85", "Mo 1.88 -1.05 0.22", "Te 3.79 -2.07 1.86", "Te 3.50 -2.03 -1.73"]}, "run_times": ["relaxation with r²SCAN+rVV10 in our DFT code (3 atoms): 9 s on 8 vCPUs (AMD EPYC).", "starting structures, relaxed by the learned potential PET-MAD-S 1.6 (63 atoms): 33 s on 4 vCPUs (AMD EPYC).", "r²SCAN+rVV10 relaxations in our DFT code, with searches for lower electronic states, 9 runs (63 to 64 atoms): 117 to 1,209 s each on 16 vCPUs (AMD EPYC).", "a search for resting places and paths, by the learned potential PET-MAD-S 1.6 (64 atoms): 772 s on 8 vCPUs (AMD EPYC).", "r²SCAN+rVV10 climbing elastic band in our DFT code, with a search for lower electronic states at its top, 5 runs (64 atoms): 2,015 to 3,422 s each on 16 vCPUs (AMD EPYC).", "single points in our DFT code, with searches for lower electronic states, by r²SCAN+rVV10, rev-vdW-DF2, RPBE, 6 runs (1 to 64 atoms): 148 to 1,102 s each on 16 vCPUs (AMD EPYC, Intel Xeon 6975P-C).", "HSE06+rVV10 single point in our DFT code, started from r²SCAN+rVV10's, with searches for lower electronic states, 5 runs (1 to 64 atoms): 21 to 107 s each on one H200.", "single points in our DFT code, with searches for lower electronic states, by r²SCAN+rVV10 (63 atoms): 231 s on 16 vCPUs (AMD EPYC).", "r²SCAN+rVV10 relaxation of the solid metal in our DFT code (1 atoms): 6 s on 8 vCPUs (AMD EPYC)."]}